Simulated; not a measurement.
{"step": "BH3* + F* → BH2* + HF*", "covered_by": "F*, 12 in the cell, or 11.9 a nm²", "face": "Rh(111)", "about": "Part of a network of reactions for the thermal atomic layer deposition of Rh on itself. The slab was cut from the crystal at rev-vdW-DF2's lattice (a = 3.811 Å), and is 6.6 Å thick, with its lowest 50% of atoms held. In rev-vdW-DF2's tests of this slab with Cl, CO and an adatom, a finer k-mesh than the energies' moved an energy of adsorption by up to 0.01 eV (0.6%), a wider cell (where the site was the same) by 0.04 eV (2.1%), and more held layers by 0.06 eV (3.0%), where the percentages are of those energies' mean size. The clean slab has no moment in rev-vdW-DF2, but r²SCAN+rVV10 has a magnetic state that is 3 meV an atom lower, which isn't used.", "method": "Plane-wave PAW DFT in our DFT code. rev-vdW-DF2 made the structures and vibrations, from starts that learned potentials proposed, and r²SCAN+rVV10, optB88-vdW and RPBE are single points on those structures. optB88-vdW is close kin to rev-vdW-DF2, so their agreement shows little. RPBE has no dispersion, so it binds large fragments too weakly, to the slab and to each other. A star marks what is adsorbed. Energies are electronic, with no zero-point energy unless they say so. PET-MAD ran with D3 dispersion. The slab is Rh64, with its lowest 32 atoms held, in a cell of 1.01 nm² by 22.5 Å, with a dipole correction. Its k-mesh is 2×2 shifted for structures and 3×3 shifted for energies, which are extrapolated from a Gaussian smearing of 0.2 eV. Each energy had a search for lower electronic states. rev-vdW-DF2's also tested for a magnet, and the other methods have spin only where it found one. In a bond or a structure the slab's atoms are marked (s) and the layer's (l), and z is from the slab's highest atom under the layer alone. Atoms count as bonded within 1.22 times the sum of their covalent radii plus 0.1 Å, and hollows of different stacking aren't told apart. Wavenumbers are with the slab held still, so by the reduced mass the stretch of a bond to one of its atoms is too low, by up to about half where that atom is much the lighter. The layer is held still too, so the stretch of a heavy atom's bond to one of its light atoms can be several times too low. The layer's copies are spectators, and whatever the equation names is added to them. Every structure has that same count, which stay whole on the slab but are arranged anew, and its energy is taken against the layer alone, as its own search arranged it, which needn't be the lowest way. What is added can squeeze the spectators into the rest of a small cell, which can cost more than on a wide face at this coverage. Only a metal atom that is added, bare or in a complex, may bond to spectators, and not if one of its ligands is their like. Any other bond to one counts as another species, and so as another step. Whether such a layer would form, or last at a process's temperature, isn't tested here. Each reactant and product is at its lowest found, in a cell of its own with the whole layer.", "the_layer_alone_in_rev-vdW-DF2": {"copies_by_their_bonds": {"F to 2 Rh": 6, "F to 1 Rh": 4, "F to 3 Rh": 2}}, "search": "The learned potential PET-MAD began 36 scans and 80 guesses with the bonds half made, tried tops in 80 further arrangements of the spectators, and refined the lowest. DFT tried 1 of its lowest paths, and a lower one may exist. Moves between sites, of the spectators too, are taken to be faster than the step.", "known_errors": ["Against 15 barriers of small molecules on Ru, Rh, Ir and NiAl, derived from measurements (three are those of functionals that match molecular beams, one of them RPBE), the mean absolute error was 0.41 eV (46% of the mean size) in rev-vdW-DF2, 0.50 (55%) in r²SCAN+rVV10, 0.35 (39%) in optB88-vdW and 0.16 (18%) in RPBE. On average rev-vdW-DF2 put the 7 from the gas 0.56 eV (77%) too low, the 5 splittings on the surface 0.29 eV (31%) too low and the 3 recombinations 0.28 eV (22%) too high. In rev-vdW-DF2, 29 differences between them of over 0.2 eV (0.87 on average) were 58% off, and 86% had the right sign. So rev-vdW-DF2 missed our pass mark (0.2 eV and 25%, with differences under 50% off and 85% right in sign). RPBE met it. Trends between faces are barely tested. No measured case had a halogen, a precursor or a large ligand, or was on Mo or a silicide.", "That check is of clean faces. Among spectators only two values were checked, water's binding among O on Ru and CO's barrier to burning among O on Rh (with 0.44 of a layer, against the measured 0.5), and the mean absolute error was 0.18 eV (20% of the mean size) in rev-vdW-DF2, 0.33 (37%) in r²SCAN+rVV10, 0.18 (21%) in optB88-vdW and 0.27 (30%) in RPBE. These are too few for a pass.", "A lower arrangement may exist. A fragment that is no step's reactant has seldom had such a start.", "Of 161 random states and tops on covered faces, a search twice as long from another seed found one lower by over 0.1 eV for 29 (18%), by 1.12 eV at most, and only a higher one for 25. It found one for 1 of the 2 that had none.", "In 14 random cases with no spin in the narrower cells, VASP's r²SCAN+rVV10 gave the saddles' heights over their two ends within 0.008 eV of this program's on average (1.0% of their mean size), and 0.04 eV at worst."], "outcome": "On the lowest proposed path DFT couldn't converge this step's saddle, so the barrier is only an estimate, which may be too high or too low. The top is no stationary point: DFT relaxed it with its reacting coordinates held where PET-MAD's path was highest, and with springs on any other bond within the adsorbate that was about to part. ", "reaction_energy_eV": {"covered": {"rev-vdW-DF2": -2.13, "r²SCAN+rVV10": -1.96, "optB88-vdW": -2.14, "RPBE": -2.46, "range": "0.50 eV, 23% of their mean size (0.18 eV without RPBE)", "signs": "agree"}, "clean": {"rev-vdW-DF2": 0.09, "r²SCAN+rVV10": 0.35, "optB88-vdW": 0.07, "RPBE": -0.3}}, "in_rev-vdW-DF2": {"apart": {"BH3*": "B to 3 Rh; H to 1 Rh (×2)", "F*": "F to 1 Rh", "BH2*": "B to 3 Rh; H to 1 Rh", "HF*": "F to 1 Rh"}, "at_the_top": {"bonds_to_the_slab_Å": {"B1–Rh(s)": [2.12, 2.15, 2.17], "H2–Rh(s)": [1.66], "H4–Rh(s)": [1.69], "F5–Rh(s)": [2.01]}, "own_bonds_Å": {"B1–H3": 1.2, "B1–H4": 1.37}, "bader_charge_e": -0.02, "bader_charges_e": {"B1": 1.0, "H2": 0.16, "H3": -0.44, "H4": -0.22, "F5": -0.53}, "work_function_eV": {"the_layer_alone": 8.14, "with_it": 7.86}, "wavenumbers_cm-1": "489i 139 197 303 322 406 462 520 558 608 694 1318 1453 1725 2551", "to_the_nearest_spectators_Å": ["H4–F(l) 2.34", "F5–F(l) 2.66", "F5–F(l) 2.78"], "structure_Å": "B1 0.00 0.00 1.47; H2 -1.05 -1.42 1.45; H3 -0.23 0.34 2.60; H4 1.21 -0.63 1.63; F5 -0.41 -2.79 1.92; Rh(s) 0.05 1.60 0.02; Rh(s) 1.34 -0.71 -0.05; Rh(s) -1.30 -0.74 -0.03; Rh(s) -0.04 -3.03 -0.04; F(l) 3.24 -1.79 1.62; F(l) 1.86 -4.13 1.58; F(l) -1.37 -5.39 1.82"}}, "notes": ["HF* is bound differently on the clean face (no bond to the slab), so the two faces' values are of unlike states."], "doubts": ["Some of these results are doubtful; see the notes after them."], "notes_on_the_results": {"doubts": ["In rev-vdW-DF2 3 of 5 starts of HF* didn't stay as they were. The lowest of those bonded to a spectator, or changed or pushed off one, 0.06 eV below the given state, which may be short-lived."]}, "run_times": ["a search for a fragment's layers with the learned potential PET-MAD (88 atoms): 1,709 s on 16 vCPUs (AMD EPYC).", "anneals by molecular dynamics, and relaxations with a learned potential, and not DFT (76 atoms): 104 s on one shared H100.", "relaxations with a learned potential, and not DFT (76 atoms): 2 s on one shared H100.", "rev-vdW-DF2 relaxation of a slab in our DFT code, 4 runs (76 atoms): 58 to 104 s each on 16 vCPUs (AMD EPYC).", "rev-vdW-DF2 single point on a slab in our DFT code, with a search for lower electronic states, 3 runs (76 to 81 atoms): 21 to 494 s each on 16 vCPUs (AMD EPYC, Intel Xeon).", "a search for a fragment's poses with the learned potential PET-MAD (68 atoms): 117 s on 16 vCPUs (AMD EPYC).", "a search for a step's saddles with the learned potential PET-MAD, 2 runs (69 to 81 atoms): 3,540 to 3,805 s each on 16 vCPUs (Intel Xeon).", "a search for a fragment's poses among spectators with the learned potential PET-MAD (80 atoms): 554 s on 16 vCPUs (AMD EPYC).", "rev-vdW-DF2 search for a saddle and its ends in our DFT code, with the learned potential PET-MAD choosing the steps (81 atoms): 2,759 s on 16 vCPUs (Intel Xeon).", "r²SCAN+rVV10 single point on a slab in our DFT code, with a search for lower electronic states, 2 runs (76 to 81 atoms): 120 to 448 s each on 16 vCPUs (AMD EPYC, Intel Xeon).", "optB88-vdW single point on a slab in our DFT code, with a search for lower electronic states, 2 runs (76 to 81 atoms): 36 to 77 s each on 16 vCPUs (AMD EPYC).", "RPBE single point on a slab in our DFT code, with a search for lower electronic states, 2 runs (76 to 81 atoms): 35 s each on 16 vCPUs (AMD EPYC).", "rev-vdW-DF2 force constants of an adsorbate by finite differences in our DFT code (81 atoms): 731 s on 16 vCPUs (Intel Xeon)."]}